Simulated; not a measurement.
{"formula": "BaGeS3", "space_group": "P2_1/c", "property": "Bader charges", "method": {"name": "r²SCAN+rVV10, with Bader's analysis of the density", "program": "our DFT code", "known_error": "In our tests on over 100 crystals, our DFT code's and VASP's mean charges of an element differed by 0.01 e in the median, and by about 0.3 e at most, in perchlorates, where our DFT code's match a calculation with all the electrons."}, "notes": ["Sites are numbered by element in the order of the structure's list, and are given only where an element's atoms differ by 0.05 e or more.", "A Bader charge is not an oxidation state: in a salt it's usually smaller, and in an alloy it also counts how the atoms share the space.", "Our own script averages the atoms' charges, and gives any maximum of the density on a bond between two like atoms of a non-metal or metalloid to those atoms.", "The remaining notes are on the crystal's structure and ground state.", "A crystal with this formula and space group has been made, but this one began from another, predicted structure, and needn't have the same arrangement of atoms.", "The gap in r²SCAN+rVV10 is typically 20 to 30% too narrow, by our tests."], "values": {"mean_charges_e": {"Ba": 1.53, "Ge": 1.42, "S": -0.98}, "charges_of_unlike_sites_e": {"S1": -1.03, "S2": -0.98, "S3": -0.93}, "mean_basin_volumes_Å3": {"Ba": 28.1, "Ge": 12.5, "S": 30.2}}, "structure": {"cell": {"a": 7.46, "b": 10.92, "c": 6.703, "beta": 105.8}, "sites": [["Ba", "4e", 0.1849, 0.0826, 0.3262], ["Ge", "4e", 0.301, 0.694, 0.4599], ["S", "4e", 0.0585, 0.6866, 0.8859], ["S", "4e", 0.2358, 0.5042, 0.3892], ["S", "4e", 0.4962, 0.7209, 0.7889]], "relaxed_in": "r²SCAN+rVV10", "starting_structure": "a calculated one from the Open Quantum Materials Database"}, "ground_state": {"method": "r²SCAN+rVV10", "program": "our DFT code", "energy_above_hull_meV_per_atom": 34, "magnetic_order": "none"}, "notes_on_the_results": {"notes": ["The remaining notes are on the crystal's structure and ground state.", "The crystal lies 34 meV per atom above another structure of this formula, one from the Materials Project in space group P2_1/c too but with its atoms arranged differently."]}, "run_times": {"this_property": ["Our DFT code, r²SCAN+rVV10 single point with Bader charges (20 atoms, 90 k-points): 19 s on 16 vCPUs (AMD EPYC)."]}}